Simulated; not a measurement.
{"formula": "BaDy2MnO5", "space_group": "Pnma", "property": "magnetic ordering temperature, exchange couplings and magnons", "method": {"name": "r²SCAN+U (U = 1.7 eV on Mn) fit to collinear orders' energies, with a classical Monte Carlo", "program": "Our DFT code and UppASD 6.0.2", "known_error": "On oxides and fluorides with a U it was mostly too low, and came within a quarter of the measured ordering temperature for 7 of 9 in our first test but only 1 of 11 in a second, where it gave 0.1 to 2 times the measured one, and it was far too high for a ferromagnetic iodide."}, "notes": ["The couplings are from the energies of collinear orders, with the relaxed crystal held. 15 runs were made, in cells of up to 72 atoms. The k-meshes have 8 to 16 points.", "The Curie–Weiss temperature is much rougher than an ordering temperature, and can have the wrong sign where couplings compete.", "A coupling's neighbours are the number of such pairs that an atom of its first site has, on average.", "With the same couplings, quantum spins S would have mean-field and Curie–Weiss temperatures (S + 1)/S times as large as these classical ones.", "With a U the couplings and magnons may still be too strong. Classical spins order too low, which can hide that in the temperature.", "The remaining notes are on the crystal's structure and ground state.", "Dy is calculated as trivalent, with its 4f electrons held in the core, so their moment and levels are left out. Its PAW file is pslibrary's, regenerated with an added f projector that was set by agreement with VASP.", "In our tests on oxides of divalent Mn or Ni, the gap in r²SCAN with a U was mostly too narrow, by up to 1.8 eV.", "r²SCAN+U can choose the wrong magnetic order, or give one to a crystal that really has none."], "caution": "Some of these results are doubtful; see the notes after them.", "values": {"neel_temperature_without_4f_moments_K": 2.3, "mean_field_temperature_without_4f_moments_K": 4.9, "curie_weiss_temperature_without_4f_moments_K": -14, "model_keeps_the_order": true, "magnon_bandwidth_meV": 0.79, "mean_spins_with_what_they_induce_μB": {"Mn": 5.0}, "chief_couplings": [{"pair": "Mn–Mn", "distance_Å": 5.18, "neighbours": 4, "spins": "parallel", "J_meV": -0.02}, {"pair": "Mn–Mn", "distance_Å": 5.47, "neighbours": 2, "spins": "opposed", "J_meV": -0.39}, {"pair": "Mn–Mn", "distance_Å": 5.75, "neighbours": 2, "spins": "parallel", "J_meV": -0.36}, {"pair": "Mn–Mn", "distance_Å": 6.26, "neighbours": 2, "spins": "opposed", "J_meV": -0.14}, {"pair": "Mn–Mn", "distance_Å": 6.47, "neighbours": 2, "spins": "opposed", "J_meV": -0.44}, {"pair": "Mn–Mn", "distance_Å": 7.13, "neighbours": 2, "spins": "parallel", "J_meV": -0.15}, {"pair": "Mn–Mn", "distance_Å": 8.5, "neighbours": 4, "spins": "opposed", "J_meV": -0.11}]}, "structure": {"cell": {"a": 12.4, "b": 5.75, "c": 7.126}, "sites": [["Ba", "4c", 0.1006, 0.25, 0.0819], ["Dy", "4c", 0.2066, 0.25, 0.6243], ["Dy", "4c", 0.4257, 0.25, 0.9012], ["Mn", "4c", 0.3479, 0.25, 0.3087], ["O", "4c", 0.3989, 0.25, 0.5786], ["O", "8d", 0.0649, 0.4991, 0.6639], ["O", "8d", 0.2243, -0.0007, 0.3624]], "relaxed_in": "r²SCAN+U (U = 1.7 eV on Mn)", "starting_structure": "a measured one from the Crystallography Open Database"}, "ground_state": {"method": "r²SCAN+U", "program": "our DFT code", "energy_above_hull_meV_per_atom": 0, "magnetic_order_without_4f_moments": "antiferromagnetic"}, "notes_on_the_results": {"notes": ["They are fitted to E = −Σ J e·e over pairs of unit vectors, so a positive J favours parallel spins. There are 7 couplings, out to 8.5 Å, which take in those of longer bonds. The fit misses the energies by 0.02 meV per spin, where those energies span 2.4 meV per spin. The 4f spins of Dy are left out, since those electrons are held in the core. So these results are for the other spins alone. In the real crystal the 4f spins couple to those, which can change the order, its temperature and its magnons, most where the other spins' own couplings are weak.", "All of one atom's couplings add up to: Mn +1.26 meV. In such a sum each counts as positive where it favours this order. In the model, parallel spins lie 2.4 meV per spin above this order, with the structure held.", "In the model this order is stable against every small turn, so no spiral, canting or other order lies lower.", "The order's stiffness depends on distant couplings, which stand in for all longer ones, so the Monte Carlo's figure is rough. Couplings that oppose this order cancel 47% of those that favour it. The Monte Carlo's figure is sensitive to errors in that share.", "The magnons are from linear spin-wave theory without anisotropy, and long waves travel at 0.45 km/s in the fastest direction and 0.18 in the slowest. But the long waves depend too much on distant couplings for that to be given as a value.", "The remaining notes are on the crystal's structure and ground state.", "In rougher runs, whose k-points may differ, another magnetic order lies level with the one that is given, and has a gap in r²SCAN+U that is about 0.3 eV wider."]}, "run_times": {"this_property": ["Our DFT code, r²SCAN+U single point, 3 runs (36 atoms, 16 k-points, spin-polarised): 65 to 77 s each on 4 vCPUs (AMD EPYC), summing to 3.6 min.", "Our DFT code, r²SCAN+U single point, 12 runs (spin-polarised): from 19 s (36 atoms, 16 k-points) to 42 s (72 atoms, 12 k-points) on 16 vCPUs (AMD EPYC), summing to 6.5 min.", "UppASD, classical Heisenberg Monte Carlo temperature scan with the model's ground state and spin waves (4 spins and 36 couplings per cell, supercells of some thousands of spins): 25 s on 16 vCPUs (Intel Xeon).", "Together these used 2.1 vCPU-hours."]}}